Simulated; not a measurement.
{"formula": "NaBaIF2", "space_group": "P4mm", "property": "refractive index and optical absorption", "method": {"name": "r²SCAN with spin–orbit coupling, by independent particles, with the shift that would give HSE06's gap without the coupling, and without excitons, local fields or phonons", "program": "dft", "known_error": "In our tests it missed 15 measured gaps of compounds of Tl, Pb or Bi by 0.4 eV on average, mostly too low, and eight refractive indices were 4% too high."}, "notes": ["Each transition is smeared by 0.1 eV, which limits how well an onset is placed.", "The onsets rest on HSE06's gap, which is too narrow in such halides, and leave out excitons, which lower a real edge and so take back part of that error. In our tests on five, that gap lay from 1.5 eV under the measured edge of absorption to 0.3 above it.", "The remaining notes are on the crystal's structure and ground state.", "The gap of a halide in r²SCAN+rVV10 is typically 25 to 35% too narrow, by our tests.", "With spin–orbit coupling a gap in r²SCAN+rVV10 is usually too narrow, so it needn't be nearer the real one than the gap without."], "values": {"refractive_index_at_long_wavelengths": 1.65, "electronic_permittivity": 2.74, "refractive_index_at_589_nm": 1.68, "refractive_index_at_589_nm_by_polarisation": {"across c": 1.7, "along c": 1.66}, "birefringence_at_long_wavelengths": 0.033, "birefringence_at_589_nm": 0.038, "abbe_number": 33, "onset_of_direct_absorption_at_1_per_μm_eV": 5.31, "onset_above_band_gap_eV": 0.11, "onset_of_direct_absorption_at_10_per_μm_eV": 6.0, "direct_absorption_at_589_nm_per_μm": 0, "efficiency_of_an_ideal_solar_cell_0.5_μm_thick_by_direct_absorption_percent": 0.0}, "structure": {"cell": {"a": 4.415, "c": 6.934}, "sites": [["Na", "1a", 0, 0, 0], ["Ba", "1b", 0.5, 0.5, 0.2897], ["I", "1a", 0, 0, 0.5547], ["F", "2c", 0.5, 0, 0.1023]], "relaxed_in": "r²SCAN+rVV10", "starting_structure": "a calculated one from the Alexandria database"}, "ground_state": {"method": "r²SCAN+rVV10", "program": "dft", "energy_above_hull_meV_per_atom": 69, "magnetic_order": "none"}, "notes_on_the_results": {"notes": ["Every transition is moved up by 0.48 eV, which without the coupling would make the least direct gap 5.53 eV, as in HSE06. The coupling narrows r²SCAN's least direct gap by 0.32 eV, to 4.74 eV, which the shift makes 5.21 eV. It narrows r²SCAN's band gap by 0.32 eV, and the same change turns the 5.53 eV in HSE06 into 5.21 eV.", "Some polarisation reaches 1 per μm at 5.26 eV, and at 5.72 eV all of them do, a spread of 0.45 eV. By axis, it is first reached at 5.26 eV across c and 5.72 eV along c.", "Up to 12 eV, the mean ε₂, smoothed by 0.1 eV, has peaks of 3.5 at 7.0 eV and 4.9 at 7.8 eV.", "Without the coupling, by the same functional and shift, absorption would reach 1 per μm at 5.56 eV, which is 0.03 eV above its band gap of 5.53 eV; the spread between polarisations would be 0.72 eV; the index at 589 nm would be 1.68; the Abbe number would be 33.9; a film's efficiency would be 0.0%."]}, "run_times": {"this_property": ["r²SCAN single point, 2 runs (5 atoms): 8 s (64 k-points) and 10 s (294 k-points) on 4 vCPUs (Intel Xeon).", "r²SCAN single point with band energies, 2 runs (5 atoms, 64 k-points): 8 s (bands at 12 k-points) and 22 s (bands at 64 k-points) on 4 vCPUs (Intel Xeon).", "HSE06 single point with band energies (5 atoms, 75 k-points, bands at 3 k-points): 9 s on 16 vCPUs (Intel Xeon).", "r²SCAN+SOC single point with band energies (5 atoms, 64 k-points, with a search for the band edges over many further k-points): 11 s on 16 vCPUs (Intel Xeon).", "r²SCAN+SOC single point with independent-particle optics (5 atoms, 245 k-points, 30,625-point k-mesh for the optics, 110 bands): 7.3 min on 16 vCPUs (Intel Xeon).", "r²SCAN single point with independent-particle optics (5 atoms, 245 k-points, 30,625-point k-mesh for the optics, 55 bands): 80 s on 16 vCPUs (Intel Xeon).", "r²SCAN single point with independent-particle optics (5 atoms, 128 k-points, 55 bands, k·p interpolation between the k-points): 26 s on 4 vCPUs (Intel Xeon).", "Together these used 2.5 vCPU-hours."]}}